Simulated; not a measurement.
{"formula": "Y8SnBi5", "space_group": "I-4", "property": "Mössbauer parameters", "of": {"nucleus": "119Sn"}, "method": {"name": "r²SCAN+rVV10", "program": "dft", "known_error": "In our tests its isomer shifts missed 27 measured ones by 0.12 mm/s on average, and its splittings were typically a quarter off, and too large for tin(II)."}, "notes": ["The parameters are for atoms at rest. Velocities are for the γ ray of 23.87 keV. The splitting has the sign of eQVzz, for the excited level's tabulated quadrupole moment Q of −132 mb (Stone, IAEA, INDC(NDS)-0833, 2021).", "The hyperfine field rests on the calculated magnetic order, leaves out its orbital and dipolar parts, and isn't given as a value. At Sb in Pd₂MnSb it was 15% too large (Phys. Rev. C 13, OSTI 7362589).", "The isomer shift is against CaSnO₃ or SnO₂, from the density at the nucleus by a straight line that is fitted to the measured shifts of 27 sites. How well it ranks similar crystals hasn't been tested.", "Spin–orbit coupling is left out, which can move the gradients at and beside Sn and Bi. In our tests it moved some heavy elements' by next to nothing, and Bi's in Bi₂Se₃ by over half.", "The gradients are those of the magnetic state, whose order, uneven filling of the orbitals or slight distortion can give a site a gradient or an asymmetry that the structure's symmetry forbids.", "The remaining notes are on the crystal's structure and ground state.", "r²SCAN+rVV10 can give a metal moments that are too large, or that the real one lacks, and can choose the wrong order."], "values": {"sites": {"Sn": {"isomer_shift_mm_per_s": 1.78, "quadrupole_splitting_mm_per_s": -0.42, "Vzz_1e21_V_per_m2": 5.01, "asymmetry": 0, "Vzz_axis": "along c", "contact_hyperfine_field_T": null}}}, "structure": {"cell": {"a": 9.326, "c": 9.38}, "sites": [["Y", "8g", 0.072, 0.1754, 0.2972], ["Y", "8g", 0.0736, 0.3176, 0.9481], ["Sn", "2a", 0, 0, 0], ["Bi", "2c", 0, 0.5, 0.25], ["Bi", "8g", 0.1225, 0.2508, 0.6225]], "relaxed_in": "r²SCAN+rVV10", "starting_structure": "a calculated one from the Alexandria database"}, "ground_state": {"method": "r²SCAN+rVV10", "program": "dft", "energy_above_hull_meV_per_atom": 41, "magnetic_order": "ferromagnetic"}, "notes_on_the_results": {"notes": ["At Sn the calculation gives a contact hyperfine field of −15.2 T, counted as positive along the crystal's net spin moment.", "By Löwdin's projections, Sn's valence shell holds 1.36 s and 3.36 p electrons, of which the p orbital along the axis of Vzz holds 1.10 electrons, and the two across it 1.13 each on average. These counts move charge from anions to cations, so they compare only between sites with like neighbours, and to about 0.03 electron. In our tests an imbalance of under 0.2 electron followed the gradient poorly. In a few test crystals an s electron was worth about +3.6 mm/s of shift, and a p electron −0.4."]}, "run_times": {"this_property": ["r²SCAN+rVV10 single point with electric field gradients, 2 runs (14 atoms, spin-polarised): 77 s (6×6×6 k-mesh) and 2.0 min (500 k-points) on 16 vCPUs (AMD EPYC).", "r²SCAN+rVV10 single point (14 atoms, 6×6×6 k-mesh, spin-polarised): 76 s on 16 vCPUs (AMD EPYC).", "Together these used 74 vCPU-minutes."]}}